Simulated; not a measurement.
{"formula": "Ba3Mg2In7", "space_group": "R-3m", "property": "plasma frequency and Fermi velocity", "method": {"name": "r²SCAN", "program": "The DFT code and BoltzTraP2 26.3.1", "known_error": "In our tests on 28 metals, its plasma frequencies missed the measured ones by 13% in the median and were mostly too high, most of all in the magnets Fe and FeSn, at 1.7 and 2.6 times the measured."}, "notes": ["BoltzTraP2 interpolated the bands from 168 irreducible k-points. The sums over the Fermi surface are at 300 K, without spin–orbit coupling. The plasma frequency is Drude's, unscreened. All electrons are taken to have one mean free path λ, which isn't calculated. Correlations that make electrons heavier are left out."], "structure": {"cell": {"a": 6.43, "c": 29.674}, "sites": [["Ba", "3a", 0, 0, 0], ["Ba", "6c", 0, 0, 0.1418], ["Mg", "6c", 0, 0, 0.3355], ["In", "3b", 0, 0, 0.5], ["In", "18h", 0.1628, 0.8372, 0.2527]], "relaxed_in": "r²SCAN", "starting_structure": "a calculated one from the Alexandria database"}, "values": {"plasma_frequency_eV": 4.28, "rms_fermi_velocity_1e5_m_per_s": 7.13, "resistivity_times_mean_free_path_1e-16_ohm_m2": 20.1, "lowest_plasma_frequency_eV": 3.77, "highest_plasma_frequency_eV": 4.51, "resistivity_times_mean_free_path_along_best_axis_1e-16_ohm_m2": 17.9, "resistivity_times_mean_free_path_along_worst_axis_1e-16_ohm_m2": 26.6}, "ground_state": {"method": "r²SCAN", "program": "dft", "energy_above_hull_meV_per_atom": 60, "magnetic_order": "none"}, "notes_on_the_results": {"notes": ["The plasma frequency is 4.51 eV in the ab plane and 3.77 along c, with a root mean square of 4.28. On their own k-mesh, these sums have 0.41 states per eV and atom at the Fermi level.", "The resistivity times λ is 17.9 × 10⁻¹⁶ Ω m² in the ab plane and 26.6 along c, with a harmonic mean of 20.1."]}, "run_times": {"this_property": ["r²SCAN single point with band energies, 5 runs (12 atoms, 196 k-points): from 7 s (bands at 28 k-points) to 32 s (bands at 320 k-points) on 16 vCPUs (AMD EPYC), summing to 97 s.", "BoltzTraP2, band interpolation and Boltzmann transport, 3 runs (12 atoms): from 5 s (6 bands, 28 irreducible k-points) to 5 s (7 bands, 168 irreducible k-points) on 4 vCPUs (AMD EPYC), summing to 15 s.", "Together these used 27 vCPU-minutes."]}}